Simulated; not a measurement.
{"formula": "CrFeP", "space_group": "Pnma", "property": "quasiparticle band gap", "method": {"name": "G₀W₀ from r²SCAN, without phonons or spin–orbit coupling, but for the values that name the coupling", "program": "VASP 6.6.1", "known_error": "In our tests on 16 magnetic insulators of 3d metals, G₀W₀ from r²SCAN missed the measured gap, mostly an optical one, by 0.35 eV on average and by 1.1 at worst, and was usually too narrow."}, "notes": ["VASP gives the quasiparticle levels, in the ground state's magnetic order, and our own scripts extrapolate them in k-points and basis and interpolate them between k-points.", "Coordinates of k are in the reciprocal axes of the conventional cell.", "The remaining notes are on the crystal's structure and ground state.", "r²SCAN's large moments can open a gap in a chalcogenide or pnictide of Fe, Co or Ni that is really a metal, as FeSe is, though a real gap may also be over twice as wide.", "r²SCAN can choose the wrong magnetic order, or give one to a crystal that really has none."], "structure": {"cell": {"a": 5.854, "b": 3.576, "c": 6.566}, "sites": [["Cr", "4c", 0.0212, 0.25, 0.175], ["Fe", "4c", 0.1444, 0.25, 0.563], ["P", "4c", 0.2752, 0.25, 0.876]], "relaxed_in": "r²SCAN", "starting_structure": "a measured one from the Crystallography Open Database"}, "values": {"band_gap_eV": 0.48, "gap_type": "indirect, but nearly direct", "valence_top_at": "Γ", "conduction_bottom_at": "near k = (0.5, 0.15, 0)", "least_direct_gap_eV": 0.59, "least_direct_gap_at": "near k = (0, 0.09, 0)", "numerical_error_eV": 0.13, "band_gap_with_spin_orbit_eV": 0.48, "band_gap_in_r²SCAN_eV": 0.58, "quasiparticle_weight_at_valence_top": 0.68, "quasiparticle_weight_at_conduction_bottom": 0.69}, "ground_state": {"method": "r²SCAN", "program": "our DFT code", "energy_above_hull_meV_per_atom": 0, "band_gap_eV": 0.58, "magnetic_order": "antiferromagnetic"}, "notes_on_the_results": {"notes": ["By their charge within the atoms' spheres, at the nearest k-points that were calculated, the states at the top are 59% Fe d and 22% Cr d, and those at the bottom 41% Cr d and 31% Fe d. In these runs r²SCAN's own gap is 0.58 eV. The electrons' permittivity ε∞, in the RPA on r²SCAN's orbitals, is 30.3 on the finest mesh. The quasiparticles' weights Z are 0.68 at the top and 0.69 at the bottom.", "Convergence: meshes of 4 and 16 k-points, with the screening and the empty bands cut off at 100 eV, put the two edge states 0.60 eV apart. Extrapolating the mesh changes that by −0.01 eV, and extrapolating the basis by −0.12 eV. These steps are numerical, and only their sum is G₀W₀'s gap. The basis's effect was found on a coarse mesh, with cutoffs of up to 390 eV, and carried to these states by a fit on their orbitals. The gap's numerical error is about ±0.13 eV, mostly from the basis.", "With spin–orbit coupling and the spins along c, the gap is 0.48 eV. The shifts are those of like states in PBEsol+U, at the edges' k-points and others near them in energy. They are found in a fixed potential, so any reordering of the d orbitals is left out. Self-consistent r²SCAN+U was tried first, but didn't finish, or didn't reach this state or find its like levels."]}, "run_times": {"this_property": ["Our DFT code, r²SCAN single point with band energies (12 atoms, 280 k-points, bands at 2 k-points, spin-polarised): 55 s on 4 vCPUs (AMD EPYC)."]}}